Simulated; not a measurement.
{"formula": "La2NiO3F2", "space_group": "Cccm", "property": "surface energy and band edges", "of": {"face": "(1 3 1)", "termination": "OF, with F at 0.16 Å beneath it as cut"}, "method": {"name": "r²SCAN+U (U = 2.4 eV on Ni) on a slab, with HSE06 for the band edges that are marked so", "program": "dft", "known_error": "Magnets with a gap are untested, and on ten faces of other crystals ionisation energies were on average 0.8 eV too low in r²SCAN and 0.4 eV off in HSE06, and up to 1.7 and 1.1 too low. No slab in those tests had a U."}, "notes": ["The slab was started in the crystal's magnetic order, and no other was tried at the face.", "The band edges are the crystal's own, and leave out the face's states in the gap.", "The moments are sizes, for each element's outermost atoms, however deep those lie. Each is within a sphere whose radius is about 0.4 of its atom's shortest bond, so a change in that bond at the face changes the value by that alone.", "The cut breaks 13.9 La–O (2.36 to 3.05 Å), 8.3 La–F (2.72 to 2.96 Å), 2.8 Ni–F (2.17 Å) and 2.8 Ni–O (2.05 Å) bonds per nm², for the two new faces together.", "With a U, the d or f electrons at a face may have several states, and no other was sought.", "The slab is bare and stoichiometric. A learned potential (PET-OMat) chose its cut and starting positions, from which r²SCAN+U relaxed it, with its middle held. A reconstruction may have been missed.", "The remaining notes are on the crystal's structure and ground state.", "In our tests on oxides of divalent Mn or Ni, the gap in r²SCAN with a U was mostly too narrow, by up to 1.8 eV.", "r²SCAN+U can choose the wrong magnetic order, or give one to a crystal that really has none."], "caution": "Some of these results are doubtful; see the notes after them.", "values": {"surface_energy_J_per_m2": 0.82, "ionisation_energy_eV": 5.35, "electron_affinity_eV": 2.1, "ionisation_energy_hse06_eV": 5.92, "electron_affinity_hse06_eV": 1.53, "gap_at_face_eV": 2.83, "empty_surface_states_below_conduction_bottom_eV": 0.41, "tensile_surface_stress_averaged_over_directions_N_per_m": 1.0, "outer_atoms_move_out_from_slab_middle_A": {"F": -0.25, "O": -0.23}, "moment_within_spheres_of_topmost_atoms_μB": {"Ni": 1.63}, "their_moment_within_spheres_in_the_crystal_μB": {"Ni": 1.67}}, "structure": {"cell": {"a": 5.802, "b": 12.98, "c": 5.65}, "sites": [["La", "8l", 0.2153, 0.8912, 0], ["Ni", "4e", 0.25, 0.25, 0], ["O", "4a", 0, 0, 0.25], ["O", "8h", 0, 0.2265, 0.25], ["F", "8l", 0.1381, 0.4094, 0]], "relaxed_in": "r²SCAN+U (U = 2.4 eV on Ni)", "starting_structure": "a calculated one from the Open Quantum Materials Database", "slab": {"atoms": 96, "thickness_A": 17.7, "surface_cell": {"a": 8.1, "b": 9.08, "gamma": 78.2}}}, "ground_state": {"method": "r²SCAN+U", "program": "dft", "energy_above_hull_meV_per_atom": 108, "magnetic_order": "antiferromagnetic"}, "notes_on_the_results": {"notes": ["Those differ slightly, which adds to the error of any difference between the runs, and can by itself fail a check."]}, "run_times": {"this_property": ["The learned potential PET-OMat, first guess at the structure, which DFT may not use (16 atoms): 8 s on 4 vCPUs (AMD EPYC).", "The learned potential PET-OMat, screening and relaxations of candidate slabs, 3 runs (at most 96 atoms): from 92 s (1 face) to 9.5 min (13 faces) on 16 vCPUs (AMD EPYC), summing to 16 min.", "r²SCAN+U relaxation in a fixed cell, 3 runs (spin-polarised, cell with vacuum): from 6 s (64 atoms, 6 k-points, 5 steps) to 8 s (96 atoms, 4 k-points, 6 steps) on one H100 GPU, summing to 20 s.", "r²SCAN+U single point, 3 runs (spin-polarised): from 37 s (16 atoms, 81 k-points) to 3.2 min (64 atoms, 4 k-points, cell with vacuum) on 4 vCPUs, summing to 6.4 min.", "r²SCAN+U single point, 2 runs (spin-polarised, cell with vacuum): 5 s (64 atoms, 8 k-points) and 6 s (96 atoms, 9 k-points) on one H100 GPU.", "r²SCAN+U single point (32 atoms, 32 k-points, spin-polarised): 21 s on 16 vCPUs (AMD EPYC).", "r²SCAN+U single point with band energies, 4 runs (spin-polarised, cell with vacuum): from 2.2 min (48 atoms, 12 k-points, bands at 22 k-points) to 3.5 min (96 atoms, 6 k-points, bands at 14 k-points) on 16 vCPUs (AMD EPYC), summing to 12 min.", "HSE06 single point with band energies (16 atoms, 36 k-points, bands at 3 k-points, spin-polarised): 45 s on 16 vCPUs (AMD EPYC).", "r²SCAN+U single point with band energies (16 atoms, 36 k-points, bands at 1 k-point, spin-polarised): 51 s on 4 vCPUs (AMD EPYC 7R43).", "HSE06 single point (64 atoms, 4 k-points, spin-polarised, cell with vacuum): 97 min on 32 vCPUs (AMD EPYC).", "r²SCAN+U relaxation in a fixed cell, 5 runs (spin-polarised, cell with vacuum): from 36 s (32 atoms, 9 k-points, 5 steps) to 2.9 min (96 atoms, 6 k-points, 6 steps) on 16 vCPUs (AMD EPYC), summing to 9.1 min.", "r²SCAN+U single point, 9 runs (spin-polarised): from 15 s (32 atoms, 30 k-points) to 1.7 min (96 atoms, 8 k-points, cell with vacuum) on 16 vCPUs (AMD EPYC), summing to 8.5 min.", "r²SCAN+U single point, 2 runs (spin-polarised): 26 s (16 atoms, 60 k-points) and 91 s (32 atoms, 6 k-points, cell with vacuum) on 4 vCPUs (AMD EPYC).", "HSE06 single point, 3 runs (spin-polarised, cell with vacuum): from 1.9 min (32 atoms, 6 k-points) to 7.8 min (64 atoms, 6 k-points) on 16 vCPUs (AMD EPYC), summing to 14 min.", "Together these used 69 vCPU-hours and 31 s of an H100.", "These runs were for 4 cuts of its faces together."]}}